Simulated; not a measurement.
{"formula": "SrSe", "space_group": "Fm-3m", "property": "the gap in a hybrid that is tuned to an exact condition in this crystal", "method": {"name": "an optimally tuned hybrid, starting from the crystal as relaxed in r²SCAN+rVV10", "program": "Our DFT code; Quantum ESPRESSO 7.5 and the patched development version 8.0dev_s227 for the tuning; Wannier90 4.0.3", "run_in": "an optimally tuned hybrid with spin–orbit coupling", "in_general": "It is a PBE-based variant of Wing et al.'s hybrid (arXiv:2012.03278). Exact exchange has a share 1/ε∞ at long range. At short range it is tuned until removing an electron from a valence Wannier function costs its level's depth. Elements beyond Ni bring spin–orbit coupling. On 16 simple solids' measured cells, ours missed measured gaps by 0.13 eV on average, 0.4 at worst, allowing for omitted zero-point motion. Quantum ESPRESSO gives the energies, Wannier90 the function, pydefect the images' term and our DFT code the bands. Our own scripts find the share and the function's level and spread, and take spin–orbit coupling and off-mesh edges from a simpler hybrid.", "caveats": ["With r²SCAN's permittivity in place of a hybrid's, this version's gaps lay 0.1 eV under the published method's on average in 16 solids, and 0.3 eV under at most."]}, "notes": ["The crystal as relaxed in r²SCAN+rVV10 was calculated, with no atom moved, in a hybrid based on PBE whose share of exact exchange changes smoothly with the distance between electrons, from one value to another, and is half-way at 1.3 Å. That distance, set by a range parameter of 0.2 per bohr, is held fixed. Quantum ESPRESSO and Wannier90 tuned the share, and our DFT code gave the bands.", "The share at short range was tuned on a Wannier function of the topmost isolated valence bands (3 per formula unit), the one whose mean level was highest in a first trial. Its centre is at Se, and its spread is 2.49 Å²."], "values": {"band_gap_by_the_optimally_tuned_hybrid_in_eV": 3.78, "excess_of_the_least_direct_gap_over_the_band_gap_by_the_optimally_tuned_hybrid_in_eV": 0.68, "tuned_share_of_exact_exchange_at_short_range_in_%": 40, "spread_of_the_Wannier_function_that_it's_tuned_on_in_Å²": 2.49}, "structure": {"cell": {"a": 6.242}, "sites": [["Sr", "4a", 0, 0, 0], ["Se", "4b", 0.5, 0.5, 0.5]], "relaxed_in": "r²SCAN+rVV10", "starting_structure": "a measured one from the Crystallography Open Database"}, "notes_on_the_results": {"notes": ["At long range the share is 21.2%, the inverse of the electronic permittivity, which by perturbation theory in r²SCAN is 4.72.", "In exact theory, taking an electron out of the highest filled level costs just that level's depth. A solid's bands are too spread out to show whether a hybrid obeys this, so it is asked of the function. In a cell of 26 atoms, with 0.48 eV added for the hole's periodic images, taking the electron out cost 0.21 eV more than the depth at a share of 28%, and 0.02 eV more than the depth at a share of 39%. A straight line through those gives the tuned share, 40.0%. An error of a tenth in the images' term would move that by 2.7 points.", "Band gap in the tuned hybrid, with spin–orbit coupling: 3.78 eV, indirect, from Γ to X. The least direct gap is 4.46 eV, at X. Without the coupling the band gap is 3.93 eV."]}, "run_times": {"this_calculation": ["Our DFT code, r²SCAN DFPT permittivity and Born charges with their ground state (2 atoms, 5×5×5 k-mesh, 6×6×6 k-mesh for the field's response in a reduced basis): 19 s on 4 vCPUs (Intel Xeon).", "pydefect, image-charge correction: 3 s on 4 vCPUs (AMD EPYC).", "Our DFT code, PBE-based global hybrid single point with band energies (2 atoms, 5×5×5 k-mesh, bands at 1 k-point): 3 s on 16 vCPUs (AMD EPYC).", "Our DFT code, range-separated hybrid single point (2 atoms, 5×5×5 k-mesh): 4 s on 16 vCPUs (Intel Xeon).", "Our DFT code, r²SCAN+SOC single point with band energies (2 atoms, 5×5×5 k-mesh, with a search for the band edges over many further k-points): 26 s on 4 vCPUs (Intel Xeon).", "Our DFT code, PBE-based global hybrid+SOC single point with band energies (2 atoms, 5×5×5 k-mesh, bands at 1 k-point): 12 s on 16 vCPUs (Intel Xeon)."]}}